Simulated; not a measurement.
{"formula": "Ti4VFe", "space_group": "C2/m", "property": "magnetic moments under pressure", "method": {"name": "r²SCAN, from cells of slightly less and more volume with the shape and atoms relaxed, at 0 K", "program": "dft", "known_error": "In our tests of r²SCAN on three strongly magnetic metals, the net moment's fall with pressure was within 12% of the measured one in two of them, but three times too small in YFe₂, and in 29 crystals whose d ln m/d ln V was 1 or more, another meta-GGA found no magnetic order in half, and typically differed by a factor of two in the rest."}, "notes": ["The remaining notes are on the crystal's structure and ground state.", "r²SCAN puts the magnetic metals Cr, Fe and Co too low in energy beside many of their compounds, so one that has been made can seem unstable, most of all where that element is among its competing phases.", "r²SCAN can give a metal moments that are too large, or that the real one lacks, and can choose the wrong order."], "values": {"log_moment_slope_with_log_volume": 3.9, "hydrostatic_bulk_modulus_GPa": 114}, "structure": {"cell": {"a": 9.367, "b": 4.312, "c": 5.673, "beta": 126.95}, "sites": [["Ti", "4i", 0.316, 0, 0.6794], ["Ti", "4i", 0.3435, 0, 0.1954], ["V", "2a", 0, 0, 0], ["Fe", "2c", 0, 0, 0.5]], "relaxed_in": "r²SCAN", "starting_structure": "a guess, made by putting other elements into a known structure and scaling its cell"}, "ground_state": {"method": "r²SCAN", "program": "dft", "energy_above_hull_meV_per_atom": 77, "magnetic_order": "antiferromagnetic"}, "notes_on_the_results": {"notes": ["With 2% less and more volume (steps of 0.02 in ln V), and the shape and atoms relaxed, in the same magnetic order, the pressure changes by +2.37 and −2.18 GPa, which is a bulk modulus of 114 GPa. Each 1% of volume changes a by 0.36%, b by 0.29% and c by 0.38%, and the angles too.", "The integral of the spin density's size, which is 0.77 μB per atom, changes by −7.83% when squeezed and by +7.75% when stretched, so d ln m/d ln V is 3.90."]}, "run_times": {"this_property": ["r²SCAN relaxation in a fixed cell, 7 runs (12 atoms, 480 k-points, spin-polarised): from 56 s (2 steps) to 1.8 min (4 steps) on 16 vCPUs (Intel Xeon), summing to 9.2 min."]}}